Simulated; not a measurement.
{"fragment": "Mo((CH3)3CN)2(HN(CH3)2)(NH2)", "formula": "MoC10H27N4", "face": "β-Mo₂N(001)", "about": "Part of a network of reactions for the thermal atomic layer deposition of Mo2N on itself. The slab was cut from the crystal at rev-vdW-DF2's lattice (a = 4.244, c = 7.987 Å), and is 10.3 Å thick, with its lowest 67% of atoms held and Mo and N outermost. In rev-vdW-DF2 it had the lowest surface energy of 12 endings with the film's own formula, of 8 low-index faces that aren't polar, each in its smallest cell. In rev-vdW-DF2's tests of this slab with Cl, CO and an adatom, a finer k-mesh than the energies' moved an energy of adsorption by up to 0.03 eV (1.3%), a wider cell (where the site was the same) by 0.01 eV (0.4%), and more held layers by 0.01 eV (0.6%), where the percentages are of those energies' mean size. In rev-vdW-DF2 3.5% of the bulk crystal's phonon modes are imaginary, down to 125i cm⁻¹, so it may distort, though this slab didn't. By that functional's static energies this ending would take up more N wherever the film is stable, so a lone fragment here binds to a face that would probably be partly covered. Vibrations are taken on a rigid slab, so by the reduced mass the stretch of a bond to one of its N, other than H's, can be a quarter or more too low. The film is taken to be this form of the crystal, though it may grow in another, or be amorphous.", "method": "Plane-wave PAW DFT. rev-vdW-DF2 made the structures and vibrations, from starts that learned potentials proposed, and r²SCAN+rVV10, optB88-vdW and RPBE are single points on those structures. optB88-vdW is close kin to rev-vdW-DF2, so their agreement shows little, and RPBE has no dispersion, so it binds large fragments too weakly. A star marks what is adsorbed. Each fragment is alone in its cell on a clean face, where a film that grows is crowded and rough. Energies are electronic, with no zero-point energy unless they say so. The slab is Mo108N54, with its lowest 108 atoms held, in a cell of 1.62 nm² by 27.5 Å, with a dipole correction. Its k-mesh is 2×2 shifted for structures and 2×2 shifted for energies, which are extrapolated from a Gaussian smearing of 0.2 eV. Each energy had a search for lower electronic states. rev-vdW-DF2's also tested for a magnet, and the other methods have spin only where it found one. Free molecules and solids were relaxed in rev-vdW-DF2 too, in cells and meshes of their own, and each method has one cutoff for them and the slab. Atoms count as bonded within 1.22 times the sum of their covalent radii plus 0.1 Å, and hollows of different stacking aren't told apart. Wavenumbers are with the slab held still, so by the reduced mass the stretch of a bond to one of its atoms is too low, by up to about half where that atom is much the lighter.", "search": "The learned potential PET-MAD relaxed 112 starts, which were made by docking it at random sites. It then tried 96 changes to the lowest. Another learned potential relaxed 144 more starts. DFT relaxed 4 of the proposed structures.", "known_errors": ["Against 9 binding energies of H, O and small molecules on Ru, Rh and Ir, derived from measurements, the mean absolute error was 0.33 eV (29% of the mean size) in rev-vdW-DF2, 0.49 (43%) in r²SCAN+rVV10, 0.33 (29%) in optB88-vdW and 0.29 (25%) in RPBE. In rev-vdW-DF2, all of them were too strong. RPBE's error is mostly that of NH₃ and two alkanes, which it binds too weakly or not at all. In rev-vdW-DF2, 7 differences between them of over 0.2 eV (0.61 on average) were 25% off, and 100% had the right sign. So rev-vdW-DF2 missed our pass mark (0.2 eV and 25%, with differences under 50% off and 85% right in sign). Trends between faces are barely tested. No measured case had a halogen, a precursor or a large ligand, or was on Mo or a compound.", "In all 26 whole reactions that were checked against tabulated enthalpies (of metal halides, carbonyls and RuO₄), all four methods put the way from the gaseous precursor to the film too far uphill, by a mean 1.6 to 1.9 eV a molecule (47% to 57% of the mean size). Their spread doesn't show this error, and how it's shared among the steps is unknown.", "A random 75 early fragments were searched again, about three times as hard and from another seed. In rev-vdW-DF2 that found a state over 0.1 eV lower (3% of a mean formation energy) in 6 of them, by at most 0.8 eV. The larger ones among them had had about 50 to 65 starts on PET-MAD, where later ones have 112."], "first_starts_that_became_something_else_on_PET-MAD": {"Mo((CH3)3CN)2(NH2)* + HN(CH3)2*": 25, "Mo((CH3)3CN)2(HN(CH3)2)* + NH2*": 5}, "formation_energy_eV": {"reaction": "Mo(solid) + 10 CH4(g) + 4 NH3(g) → Mo((CH3)3CN)2(HN(CH3)2)(NH2)* + 12.5 H2(g)", "rev-vdW-DF2": 3.37, "r²SCAN+rVV10": 3.92, "optB88-vdW": 2.91, "RPBE": 9.1, "range": "6.19 eV, 128% of their mean size (1.01 eV without RPBE)", "signs": "agree"}, "in_rev-vdW-DF2": {"bonded": "Mo to 4 Mo; N to 1 Mo (×3)", "bonds_to_the_slab_Å": {"Mo1–Mo(s)": [2.74, 2.85, 2.93, 3.03], "N15–Mo(s)": [2.0], "N29–Mo(s)": [2.03], "N40–Mo(s)": [2.14]}, "own_bonds_Å": {"C2–C6": 1.54, "C6–C7": 1.54, "C6–C11": 1.54, "Mo1–N15": 1.93, "C6–N15": 1.47, "C16–C20": 1.54, "C20–C21": 1.54, "C20–C25": 1.54, "Mo1–N29": 1.96, "C20–N29": 1.46, "Mo1–N34": 2.36, "C30–N34": 1.48, "N34–C36": 1.48, "Mo1–N40": 2.21}, "bader_charge_e": -0.9, "bader_charges_e": {"Mo1": 1.29, "C2": 0.01, "C6": 0.38, "C7": 0.02, "C11": -0.03, "N15": -1.1, "C16": 0.01, "C20": 0.39, "C21": 0.02, "C25": -0.01, "N29": -1.14, "C30": 0.29, "N34": -1.0, "C36": 0.3, "N40": -1.18}, "work_function_eV": {"clean": 4.16, "with_it": 2.87}, "d_band_centre_of_the_bonded_atoms_when_clean_eV": -0.31, "largest_move_of_a_slab_atom_Å": 0.21, "wavenumbers_cm-1": "56 70 74 87 95 99 115 123 130 138 142 166 186 197 202 211 212 214 229 235 244 246 253 270 273 289 299 309 325 349 366 375 383 399 405 438 476 490 499 512 518 575 589 639 712 739 766 771 868 869 870 878 889 917 920 964 972 972 976 983 994 1003 1004 1037 1097 1139 1147 1174 1180 1183 1186 1189 1226 1280 1283 1304 1317 1342 1351 1376 1387 1399 1401 1405 1409 1412 1418 1422 1428 1431 1432 1435 1439 1447 1450 1454 1457 1483 1500 2727 2759 2803 2861 2911 2927 2938 2948 2953 2957 2962 2965 2991 2994 2999 3003 3009 3012 3020 3028 3031 3035 3042 3050 3211 3326 3406", "poses_and_their_eV_above_it_on_the_structures_mesh": [["Mo to 4 Mo; N to 1 Mo (×3)", 0.0], ["Mo to 4 Mo; N to 1 Mo (×3)", 0.07], ["Mo to 4 Mo; N to 1 Mo (×4); H to 1 Mo", 0.11], ["Mo to 4 Mo; N to 1 Mo (×3)", 0.16]], "structure_Å": "Mo1 0.00 0.00 1.86; C2 -2.12 -0.80 4.19; H3 -1.34 -0.05 4.42; H4 -1.63 -1.78 4.11; H5 -2.81 -0.83 5.05; C6 -2.87 -0.44 2.89; C7 -3.72 0.81 3.12; H8 -3.11 1.67 3.43; H9 -4.49 0.63 3.89; H10 -4.25 1.07 2.18; C11 -3.80 -1.63 2.55; H12 -4.44 -1.90 3.40; H13 -3.22 -2.52 2.26; H14 -4.50 -1.30 1.74; N15 -1.91 -0.22 1.80; C16 1.25 3.96 2.85; H17 1.18 4.79 3.57; H18 2.18 3.41 3.03; H19 1.30 4.42 1.84; C20 0.01 3.05 2.91; C21 -0.13 2.51 4.35; H22 -0.13 3.34 5.08; H23 -1.09 1.97 4.46; H24 0.69 1.83 4.60; C25 -1.24 3.89 2.61; H26 -1.45 4.62 3.41; H27 -2.12 3.26 2.46; H28 -1.04 4.49 1.69; N29 0.13 1.96 1.95; C30 2.99 0.73 3.21; H31 3.10 1.25 2.25; H32 2.63 1.44 3.97; H33 3.97 0.33 3.53; N34 2.00 -0.36 3.07; H35 2.43 -1.05 2.43; C36 1.78 -1.01 4.38; H37 1.11 -1.87 4.28; H38 1.33 -0.29 5.07; H39 2.74 -1.35 4.81; N40 0.13 -2.21 1.96; H41 0.93 -2.73 2.32; H42 -0.71 -2.69 2.30; Mo(s) 2.12 -0.07 -0.31; Mo(s) -1.96 -0.11 -0.19; Mo(s) 0.19 -2.11 -0.17; Mo(s) 0.13 1.93 -0.08"}, "doubts": ["Some of these results are doubtful; see the notes after them."], "notes_on_the_results": {"doubts": ["It had the program's warning on its electronic state: density in vacuum."]}, "run_times": ["a search for a fragment's poses with the learned potential PET-MAD (204 atoms): 4,063 s on 16 vCPUs (Intel Xeon).", "relaxations with a learned potential, and not DFT (204 atoms): 36 s on one shared H100.", "rev-vdW-DF2 relaxation of a slab, 5 runs (162 to 204 atoms): 446 to 1,544 s each on 16 vCPUs (AMD EPYC, Intel Xeon).", "rev-vdW-DF2 single point on a slab, with a search for lower electronic states, 3 runs (162 to 204 atoms): 73 to 924 s each on 16 vCPUs (AMD EPYC, Intel Xeon).", "r²SCAN+rVV10 single point on a slab, with a search for lower electronic states, 2 runs (162 to 204 atoms): 229 to 889 s each on 16 vCPUs (AMD EPYC, Intel Xeon).", "optB88-vdW single point on a slab, with a search for lower electronic states, 2 runs (162 to 204 atoms): 88 to 141 s each on 16 vCPUs (AMD EPYC, Intel Xeon).", "RPBE single point on a slab, with a search for lower electronic states, 2 runs (162 to 204 atoms): 68 to 148 s each on 16 vCPUs (AMD EPYC).", "rev-vdW-DF2 force constants of an adsorbate by finite differences in the DFT code, 7 runs (204 atoms): 1,728 to 5,798 s each on 16 vCPUs (AMD EPYC, Intel Xeon)."]}